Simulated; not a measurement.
{"fragment": "EtCpH", "formula": "C7H10", "abbreviations": {"EtCpH": "1-ethylcyclopentadiene, C7H10"}, "face": "Co(0001)", "about": "Part of a network of reactions for the thermal atomic layer deposition of Co on itself. The slab was cut from the crystal at rev-vdW-DF2's lattice (a = 2.478, c = 4.003 Å), and is 6.0 Å thick, with its lowest 50% of atoms held. It's a magnet in rev-vdW-DF2, with up to 1.7 μB on an atom, and the learned potentials that proposed its structures take no spin. In rev-vdW-DF2's tests of this slab with Cl, CO and an adatom, a finer k-mesh than the energies' moved an energy of adsorption by up to 0.02 eV (1.2%), a wider cell (where the site was the same) by 0.01 eV (0.7%), and more held layers by 0.02 eV (0.9%), where the percentages are of those energies' mean size. r²SCAN+rVV10 makes the clean slab a stronger magnet than rev-vdW-DF2 does (1.80 μB an atom against 1.67), and can stand apart on it: counted from CH₄ and H₂, it puts a C atom 0.67 eV higher, against at most 0.13 on the pure metals without spin.", "method": "Plane-wave PAW DFT. rev-vdW-DF2 made the structures and vibrations, from starts that learned potentials proposed, and r²SCAN+rVV10, optB88-vdW and RPBE are single points on those structures. optB88-vdW is close kin to rev-vdW-DF2, so their agreement shows little, and RPBE has no dispersion, so it binds large fragments too weakly. A star marks what is adsorbed. Each fragment is alone in its cell on a clean face, where a film that grows is crowded and rough. Energies are electronic, with no zero-point energy unless they say so. The slab is Co64, with its lowest 32 atoms held, in a cell of 0.85 nm² by 25 Å, with a dipole correction. Its k-mesh is 2×2 shifted for structures and 3×3 shifted for energies, which are extrapolated from a Gaussian smearing of 0.2 eV. Each energy had a search for lower electronic states. rev-vdW-DF2's also tested for a magnet, and the other methods have spin only where it found one. Free molecules and solids were relaxed in rev-vdW-DF2 too, in cells and meshes of their own, and each method has one cutoff for them and the slab. Atoms count as bonded within 1.22 times the sum of their covalent radii plus 0.1 Å, and hollows of different stacking aren't told apart. Wavenumbers are with the slab held still, so by the reduced mass the stretch of a bond to one of its atoms is too low, by up to about half where that atom is much the lighter.", "search": "The learned potential PET-MAD relaxed 112 starts, which were made by docking it at random sites. It then tried 96 changes to the lowest. Another learned potential relaxed 144 more starts. DFT relaxed 5 of the proposed structures.", "known_errors": ["Against 9 binding energies of H, O and small molecules on Ru, Rh and Ir, derived from measurements, the mean absolute error was 0.33 eV (29% of the mean size) in rev-vdW-DF2, 0.49 (43%) in r²SCAN+rVV10, 0.33 (29%) in optB88-vdW and 0.29 (25%) in RPBE. In rev-vdW-DF2, all of them were too strong. RPBE's error is mostly that of NH₃ and two alkanes, which it binds too weakly or not at all. In rev-vdW-DF2, 7 differences between them of over 0.2 eV (0.61 on average) were 25% off, and 100% had the right sign. So rev-vdW-DF2 missed our pass mark (0.2 eV and 25%, with differences under 50% off and 85% right in sign). Trends between faces are barely tested. No measured case had a halogen, a precursor or a large ligand, or was on Mo or a compound.", "A random 75 early fragments were searched again, about three times as hard and from another seed. In rev-vdW-DF2 that found a state over 0.1 eV lower (3% of a mean formation energy) in 6 of them, by at most 0.8 eV. The larger ones among them had had about 50 to 65 starts on PET-MAD, where later ones have 112."], "first_starts_that_became_something_else_on_PET-MAD": {"(EtCp)* + H*": 13, "cyclo[C(CH2CH3)CCCHCH2]* + 2 H*": 3, "CH3CH2C(C)CH2CHCH* + H*": 2, "cyclo[C(CH2CH3)CCHCHCH2]* + H*": 2, "others": 2}, "adsorption_energy_eV": {"reaction": "EtCpH(g) → EtCpH*", "rev-vdW-DF2": -1.76, "r²SCAN+rVV10": -1.93, "optB88-vdW": -1.65, "RPBE": 0.15, "range": "2.08 eV, 152% of their mean size (0.28 eV without RPBE)", "signs": "differ, but only by RPBE's"}, "formation_energy_eV": {"reaction": "7 CH4(g) → EtCpH* + 9 H2(g)", "rev-vdW-DF2": 5.34, "r²SCAN+rVV10": 6.09, "optB88-vdW": 5.43, "RPBE": 8.09, "range": "2.75 eV, 44% of their mean size (0.75 eV without RPBE)", "signs": "agree"}, "desorption": {"about": "Whole, by detailed balance with an ideal gas, assuming that every collision sticks with no barrier, on 15 sites a nm². It may react sooner. The adsorbate's atoms vibrate harmonically on a rigid slab, with imaginary modes and those under 50 cm⁻¹ raised to that, which understates the entropy of what is loosely bound.", "°C": [200, 300, 400], "rev-vdW-DF2_zero_point_change_on_adsorbing_eV": -0.04, "free_energy_of_adsorption_at_10_Pa_eV": {"rev-vdW-DF2": [-0.39, -0.1, 0.19], "r²SCAN+rVV10": [-0.56, -0.26, 0.02], "optB88-vdW": [-0.28, 0.01, 0.3]}, "log10_rate_constant_per_s": {"rev-vdW-DF2": [-0.2, 3.0, 5.3], "r²SCAN+rVV10": [-2.0, 1.6, 4.0], "optB88-vdW": [1.0, 4.0, 6.1], "range": [3.0, 2.4, 2.1]}, "unbound_at_this_structure_or_too_weakly_bound_for_a_rate_in": ["RPBE"]}, "in_rev-vdW-DF2": {"bonded": "C to 1 Co (×3); C to 2 Co", "bonds_to_the_slab_Å": {"C8–Co(s)": [2.04], "C9–Co(s)": [2.17, 2.28], "C11–Co(s)": [2.11], "C13–Co(s)": [2.02]}, "own_bonds_Å": {"C1–C5": 1.52, "C5–C8": 1.52, "C8–C9": 1.46, "C9–C11": 1.49, "C11–C13": 1.45, "C8–C15": 1.53, "C13–C15": 1.52}, "bader_charge_e": -0.48, "bader_charges_e": {"C1": 0.01, "C5": 0.06, "C8": -0.11, "C9": -0.21, "C11": -0.19, "C13": -0.14, "C15": 0.01}, "work_function_eV": {"clean": 5.21, "with_it": 3.99}, "d_band_centre_of_the_bonded_atoms_when_clean_eV": -1.39, "moment_of_the_cell_μB": {"clean": 106.89, "with_it": 105.31}, "largest_move_of_a_slab_atom_Å": 0.18, "wavenumbers_cm-1": "72 78 85 125 150 211 231 252 298 340 409 437 542 601 707 744 758 785 838 893 901 925 941 950 1028 1032 1036 1076 1106 1167 1213 1238 1253 1263 1311 1326 1358 1404 1418 1427 1437 2731 2814 2819 2859 2906 2967 3002 3007 3015 3047", "poses_and_their_eV_above_it_on_the_structures_mesh": [["C to 1 Co (×3); C to 2 Co", 0.0], ["C to 1 Co (×3); C to 2 Co", 0.02], ["C to 1 Co (×3); C to 2 Co", 0.06]], "structure_Å": "C1 0.00 0.00 3.21; H2 -0.48 0.77 3.83; H3 -0.53 0.00 2.23; H4 -0.17 -0.98 3.67; C5 1.48 0.30 3.03; H6 1.96 0.30 4.03; H7 1.63 1.31 2.62; C8 2.24 -0.71 2.18; C9 3.66 -0.50 1.94; H10 4.17 0.39 2.32; C11 4.34 -1.82 1.90; H12 5.37 -1.95 2.26; C13 3.34 -2.85 2.06; H14 3.61 -3.82 2.50; C15 2.06 -2.19 2.53; H16 1.96 -2.30 3.63; H17 1.11 -2.64 2.13; Co(s) 2.41 -0.41 0.17; Co(s) 4.88 -0.46 0.01; Co(s) 3.69 -2.67 0.09"}, "run_times": ["a search for a fragment's poses with the learned potential PET-MAD (81 atoms): 493 s on 16 vCPUs (AMD EPYC).", "relaxations with a learned potential, and not DFT (81 atoms): 26 s on one shared H100.", "rev-vdW-DF2 relaxation of a slab, 6 runs (64 to 81 atoms): 82 to 562 s each on 16 vCPUs (AMD EPYC, Intel Xeon).", "rev-vdW-DF2 single point on a slab, with a search for lower electronic states, 3 runs (64 to 81 atoms): 125 to 431 s each on 16 vCPUs (AMD EPYC, Intel Xeon).", "r²SCAN+rVV10 single point on a slab, with a search for lower electronic states, 2 runs (64 to 81 atoms): 301 to 1,065 s each on 16 vCPUs (AMD EPYC, Intel Xeon).", "optB88-vdW single point on a slab, with a search for lower electronic states, 2 runs (64 to 81 atoms): 136 to 280 s each on 16 vCPUs (AMD EPYC).", "RPBE single point on a slab, with a search for lower electronic states, 2 runs (64 to 81 atoms): 103 to 349 s each on 16 vCPUs (AMD EPYC, Intel Xeon).", "rev-vdW-DF2 force constants of an adsorbate by finite differences in the DFT code, 3 runs (81 atoms): 783 to 1,606 s each on 16 vCPUs (AMD EPYC, Intel Xeon)."]}